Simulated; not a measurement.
{"formula": "FrLiMgPo2", "space_group": "I-4m2", "property": "refractive index and optical absorption", "method": {"name": "r²SCAN with spin–orbit coupling, by independent particles, with the shift that would give HSE06's gap without the coupling, and without excitons, local fields or phonons", "program": "dft", "known_error": "In our tests it missed 15 measured gaps of compounds of Tl, Pb or Bi by 0.4 eV on average, mostly too low, and eight refractive indices were 4% too high."}, "notes": ["Each transition is smeared by 0.1 eV, which limits how well an onset is placed.", "The remaining notes are on the crystal's structure and ground state.", "Nearly all the compounds of Fr and Po from which the hull is built are copies of like elements' compounds, so a missing competing phase is likelier than usual.", "Without spin–orbit coupling, the gap in r²SCAN+rVV10 of a compound of Pb, Bi or Po can be far wider than the real one, as it is in PbTe and Bi₂Te₃.", "With spin–orbit coupling a gap in r²SCAN+rVV10 is usually too narrow, so it needn't be nearer the real one than the gap without."], "caution": "Some of these results are doubtful; see the notes after them.", "structure": {"cell": {"a": 4.742, "c": 16.035}, "sites": [["Fr", "2a", 0, 0, 0], ["Li", "2c", 0, 0.5, 0.25], ["Mg", "2d", 0, 0.5, 0.75], ["Po", "4e", 0, 0, 0.3545]], "relaxed_in": "r²SCAN+rVV10", "starting_structure": "a guess, made by putting other elements into another crystal's structure, with its cell estimated from like compounds, by learned potentials and a fit to DFT's volumes"}, "values": {"refractive_index_at_long_wavelengths": 2.47, "electronic_permittivity": 6.09, "refractive_index_at_589_nm": 2.71, "refractive_index_at_589_nm_by_polarisation": {"across c": 2.73, "along c": 2.67}, "birefringence_at_long_wavelengths": 0.021, "birefringence_at_589_nm": 0.058, "abbe_number": null, "onset_of_direct_absorption_at_1_per_μm_eV": 1.46, "onset_above_band_gap_eV": 0.07, "onset_of_direct_absorption_at_10_per_μm_eV": 2.85, "direct_absorption_at_589_nm_per_μm": 4.1, "efficiency_of_an_ideal_solar_cell_0.5_μm_thick_by_direct_absorption_percent": 30.0}, "ground_state": {"method": "r²SCAN+rVV10", "program": "dft", "energy_above_hull_meV_per_atom": 0, "magnetic_order": "none"}, "notes_on_the_results": {"notes": ["Every transition is moved up by 0.09 eV, which without the coupling would make the least direct gap 2.12 eV, as in HSE06. The coupling narrows r²SCAN's least direct gap by 0.72 eV, to 1.31 eV, which the shift makes 1.40 eV. It narrows r²SCAN's band gap by 0.71 eV, and the same change turns the 2.10 eV in HSE06 into 1.40 eV.", "The polarisations' onsets lie close together: their spread, from where one reaches 1 per μm to where all do, is 0.01 eV.", "Up to 8 eV, the mean ε₂, smoothed by 0.1 eV, has a peak of 8.8 at 4.4 eV.", "Light of 589 nm lies above the direct gap, so the index there is the real part of a complex one, which we haven't tested and which can change fast with the wavelength. The mean index rises by 0.1341 from 656 to 486 nm, for an Abbe number of 12.8, which doesn't count, since the crystal absorbs at or near those wavelengths.", "Sunlight (AM1.5G) offers 33.0 mA/cm² above the band gap of 1.40 eV, of which a film 500 nm thick on a mirror, with no reflection at its front, absorbs 29.7. With only the radiative loss of a perfect absorber with that gap, a film's efficiency would be 30.0%.", "Without the coupling, by the same functional and shift, absorption would reach 1 per μm at 2.15 eV, which is 0.05 eV above its band gap of 2.10 eV; the index at 589 nm would be 2.69; a film's efficiency would be 18.6%."]}, "run_times": {"this_property": ["r²SCAN single point, 2 runs (5 atoms): 7 s (75 k-points) and 13 s (243 k-points) on 4 vCPUs (Intel Xeon).", "r²SCAN single point with band energies, 3 runs (5 atoms, 75 k-points): from 11 s (bands at 10 k-points) to 15 s (bands at 39 k-points) on 4 vCPUs (Intel Xeon), summing to 38 s.", "HSE06 single point with band energies (5 atoms, 75 k-points, bands at 3 k-points): 14 s on 16 vCPUs (AMD EPYC).", "r²SCAN+SOC single point with band energies (5 atoms, 75 k-points, with a search for the band edges over many further k-points): 49 s on 16 vCPUs (Intel Xeon).", "r²SCAN+SOC single point with independent-particle optics (5 atoms, 147 k-points, 18,375-point k-mesh for the optics, 64 empty bands): 29 min on 32 vCPUs (Intel Xeon).", "r²SCAN single point with independent-particle optics (5 atoms, 147 k-points, 18,375-point k-mesh for the optics, 32 empty bands): 9.3 min on 16 vCPUs (Intel Xeon).", "r²SCAN single point with independent-particle optics (5 atoms, 100 k-points, 32 empty bands, k·p interpolation between the k-points): 1.9 min on 4 vCPUs (Intel Xeon).", "Together these used 18 vCPU-hours."]}}